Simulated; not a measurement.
{"formula": "Cu3Ag", "space_group": "Pm-3m", "property": "vacancy", "of": {"defect": "Cu vacancy", "charge": 0}, "method": {"name": "r²SCAN supercell, relaxed in a fixed cell", "program": "dft", "known_error": "In 25 pure metals the vacancy's energy was 0.3 eV from the measured one on average and up to 1.1 eV off; no alloy or metallic compound was checked, and of magnetic compounds only two oxides, whose O vacancies were 0.3 and 0.9 eV too high."}, "notes": ["It is in a supercell of 64 atoms that repeats every 10.5 Å."], "caution": "Some of these results are doubtful; see the notes after them.", "values": {"formation_energy_with_its_atom_put_in_its_element_eV": 0.77, "the_same_with_no_atom_moved_eV": 0.87, "element_as": "fcc Cu (space group Fm-3m)", "change_of_net_moment_muB": 0.0}, "structure": {"cell": {"a": 3.727}, "sites": [["Cu", "3c", 0, 0.5, 0.5], ["Ag", "1a", 0, 0, 0]], "relaxed_in": "r²SCAN", "starting_structure": "an ordered model of a disordered alloy, made by putting other elements into a structure from the Materials Project or the Crystallography Open Database and relaxing it with the learned potential PET-OMat"}, "ground_state": {"method": "r²SCAN", "program": "dft", "energy_above_hull_meV_per_atom": 101, "magnetic_order": "none"}, "notes_on_the_results": {"notes": ["Relaxing moves the nearest atoms: 8 Cu by 0.05 Å outwards on average; 4 Ag by 0.13 Å inwards on average.", "A learned potential (PET-OMat) gave DFT its first guess, and found no other low minimum by pushing the atoms around this vacancy.", "The crystal lies above a mixture that has elemental Cu, so Cu's chemical potential in it may be above the element's, which would raise the energy by as much.", "The remaining notes are on the crystal's structure and ground state.", "Another structure of this formula, one from OQMD in space group P4/nmm, lies 43 meV per atom below the crystal."]}, "run_times": {"this_property": ["The learned potential PET-OMat, relaxations of a supercell with a vacancy (63 atoms, 1 defect position): 22 s on 16 vCPUs (AMD EPYC).", "r²SCAN relaxation in a fixed cell, 2 runs (3×3×3 k-mesh, 4 steps): 38 s (63 atoms) and 83 s (64 atoms) on 16 vCPUs.", "r²SCAN single point, 3 runs (63 atoms): from 41 s (3×3×3 k-mesh, spin-polarised) to 96 s (6×6×6 k-mesh) on 16 vCPUs (AMD EPYC), summing to 3.1 min.", "r²SCAN single point, 3 runs: from 6 s (4 atoms, 432 k-points) to 1.8 min (63 atoms, 3×3×3 k-mesh) on 4 vCPUs, summing to 2.2 min.", "Together these used 98 vCPU-minutes.", "Its runs, timed or not, include those on the perfect crystal, but not any shared ones behind its element's energy."]}}